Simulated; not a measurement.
{"formula": "Tl2Ni(SeO3)2", "space_group": "C2/m", "property": "relaxed structure and formation energy", "method": {"name": "r²SCAN+U+rVV10 (U = 2.4 eV on Ni)", "program": "our DFT code", "known_error": "On oxides and halides with a U in our tests, it missed measured formation enthalpies by 0.03 eV per atom and volumes by 2% on average. Its competing phases and elements may have used any of our builds. Put on one zero, their energies agreed within 0.13 meV per atom in nine of ten, but about one magnetic run in fifty ended in another state."}, "notes": ["The values with spin–orbit coupling rest on a further run, with no atom moved and the spins started along c. All the others leave it out. In our tests on six compounds, our DFT code and VASP differed by 0.01 eV per atom on average in the coupling's effect on the formation energy.", "The hull is built from a list of measured and predicted phases of these elements, in the same method. Most of those were relaxed by a learned potential and then loosely by DFT, which in a few left the potential's cell as it was.", "The energies of the metals with a U, and of O₂, F₂ and Cl₂, each have a shift that is fitted to measured formation enthalpies.", "A label such as O1 counts that element's sites, in the structure's order.", "The formation energy is relative to hcp Tl, Ni's fitted energy, trigonal Se and O₂'s fitted energy.", "Our list of phases has no other structure of this formula, so none was compared.", "Its gap is called direct or indirect in the zone of the magnetic cell, which is twice as large as the crystal's primitive cell and folds its bands.", "In our tests on oxides of divalent Mn or Ni, the gap in r²SCAN with a U was mostly too narrow, by up to 1.8 eV.", "r²SCAN+U+rVV10 can choose the wrong magnetic order, or give one to a crystal that really has none."], "caution": "Some of these results are doubtful; see the notes after them.", "structure": {"cell": {"a": 11.713, "b": 5.291, "c": 7.676, "beta": 127.16}, "sites": [["Tl", "4i", 0.1859, 0, 0.7351], ["Ni", "2a", 0, 0, 0], ["Se", "4i", 0.4514, 0, 0.6867], ["O", "4i", 0.3679, 0, 0.1379], ["O", "8j", 0.1023, 0.2514, 0.236]], "relaxed_in": "r²SCAN+U+rVV10 (U = 2.4 eV on Ni)", "before_relaxation": {"source": "a calculated one from the Alexandria database", "space_group": "C2/m", "cell": {"a": 12.65, "b": 5.365, "c": 8.081, "beta": 127.32}, "sites": [["Tl", "4i", 0.2011, 0, 0.7431], ["Ni", "2a", 0, 0, 0], ["Se", "4i", 0.4567, 0, 0.702], ["O", "4i", 0.3733, 0, 0.1347], ["O", "8j", 0.0954, 0.2495, 0.2266]]}}, "values": {"formation_energy_eV_per_atom": -0.895, "energy_above_hull_meV_per_atom": 119, "band_gap_eV": 1.72, "gap_is_direct": false, "least_direct_gap_eV": 1.73, "density_g_per_cm3": 6.32, "volume_Å3_per_atom": 17.23, "magnetic_order": "antiferromagnetic", "kind_of_order_is_decided_in_this_method": true, "net_moment_μB_per_formula_unit": 0.0, "formation_energy_with_spin_orbit_eV_per_atom": -0.863, "band_gap_with_spin_orbit_eV": 1.71, "dimensions_of_bonding": 1, "is_polar": false, "nearest_neighbours_Å": {"Se–O": 1.69, "Ni–O": 1.97, "Tl–O": 2.48}, "neighbours": {"Tl": "3 O (1 at 2.48 and 2 at 2.70 Å) [TlO₃, with angles of 58 and 81°; 2 more O at 3.01 Å]", "Ni": "4 O at 1.97 Å [NiO₄ square, angles 85 to 95°]", "Se": "3 O (1 at 1.69 and 2 at 1.71 Å) [SeO₃ trigonal pyramid]", "O1": "1 Se at 1.69 Å and 1 Tl at 2.48 Å (Se–O–Tl 136°)", "O2": "1 Se at 1.71 Å, 1 Ni at 1.97 Å (Se–O–Ni 134°) and 1 Tl at 2.70 Å"}, "shortest_distances_of_other_pairs_Å": {"Tl–Tl": 3.61, "Tl–Ni": 3.77}, "lowest_mixture_of_other_formulas": [{"formula": "Tl2SeO3", "space_group": "P2_1/c", "share_of_atoms": 0.545, "formation_energy_eV_per_atom": -0.962, "structure_is_from": "OQMD"}, {"formula": "NiSeO3", "space_group": "Pnma", "share_of_atoms": 0.455, "formation_energy_eV_per_atom": -1.074, "structure_is_from": "the Materials Project"}], "energy_above_that_mixture_meV_per_atom": 119}, "notes_on_the_results": {"notes": ["DFT reaches this structure both by itself and after a learned potential has taken the relaxation's first steps. No distortion of lower symmetry was looked for, except any that an order of spins or orbitals brings, so the crystal may be unstable against one.", "The lowest orders that were compared lie within 1 meV per magnetic atom of each other, so in this method the crystal would order only below about 10 K, if at all, unless other pairs of spins couple more strongly.", "Through its 3 O, Tl shares an edge with 1 Se, and corners with 2 Ni and 1 Se. Through its 4 O, Ni shares corners with 4 Tl and 4 Se. Through its 3 O, Se shares an edge with 1 Tl, and corners with 1 Tl and 2 Ni.", "The strongest bonds, judged by their lengths, form chains, and the shortest contact between those is Tl–O at 3.01 Å.", "Occupations of the d shells' natural orbitals, out of 1 for each spin, with U = 2.4 eV on Ni: Ni, majority 1.00 × 3, 0.99, 0.98 and minority 1.00 × 2, 0.99, 0.20, 0.04.", "The electrons with a U may settle in several states, and this is the lowest that a search found in this cell."]}, "run_times": {"relaxation_and_ground_state": ["The learned potential PET-OMat, first guess at the structure, which DFT may not use (11 atoms): 12 s on 4 vCPUs (AMD EPYC).", "Our DFT code, r²SCAN+U+rVV10 single point, 11 runs (11 atoms): from 12 s (48 k-points, light settings) to 95 s (45 k-points, spin-polarised) on 4 vCPUs (Intel Xeon), summing to 7.8 min.", "Our DFT code, r²SCAN+U+rVV10 single point, 14 runs (spin-polarised, light settings): from 7 s (22 atoms, 36 k-points) to 28 s (22 atoms, 72 k-points) on 16 vCPUs, summing to 3.2 min.", "Our DFT code, r²SCAN+U+rVV10 search for the lowest filling of the orbitals, 3 runs (spin-polarised, light settings): from 62 s (22 atoms, 8 k-points) to 8.9 min (11 atoms, 16 k-points) on 4 vCPUs (Intel Xeon), summing to 17 min.", "Our DFT code, r²SCAN+U+rVV10 relaxation, 10 runs: from 10 s (11 atoms, 36 k-points, spin-polarised, 2 steps) to 71 s (22 atoms, 24 k-points, spin-polarised, 12 steps) on 16 vCPUs, summing to 4.3 min.", "Our DFT code, r²SCAN+U+rVV10 single point with band energies, 3 runs (22 atoms, spin-polarised): from 7 s (18 k-points, bands at 13 k-points) to 44 s (120 k-points, bands at 22 k-points) on 16 vCPUs (AMD EPYC), summing to 82 s.", "Our DFT code, r²SCAN+U+rVV10+SOC single point with band energies (22 atoms, 18 k-points, bands at 13 k-points): 48 s on 16 vCPUs (Intel Xeon).", "Together these used 4.3 vCPU-hours."]}}